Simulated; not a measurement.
{"formula": "Ca5Ge3", "space_group": "I4/mcm", "property": "surface energy and work function", "of": {"face": "(1 0 1)", "terminations": ["Ca, with Ca at 0.28 Å and Ge at 0.80 Å beneath it as cut", "Ca, with Ge at 0.53 Å beneath it as cut"]}, "method": {"name": "r²SCAN on a slab", "program": "dft", "known_error": "In our r²SCAN tests, work functions were 0.2 eV too low on average and up to 0.7 (37 faces of 16 crystals), and five elements' mean surface energies within 21% of measurement; compounds' are untested."}, "notes": ["The surface stress is rough: in our test on one face of a metal, it went from 0.8 to 1.9 N/m with the mesh and the thickness.", "The cut breaks 17.1 Ca–Ge (3.08 to 3.70 Å), 12.5 Ca–Ca (3.50 to 3.90 Å) and 1.6 Ge–Ge (2.56 Å) bonds per nm², for the two new faces together.", "The slab's two sides differ, so its energy and stress are their means, and any pair of numbers is in the order of the terminations.", "The slab is bare and stoichiometric. A learned potential (PET-OMat) chose its cut and starting positions, from which r²SCAN relaxed it, with its middle held. A reconstruction may have been missed, and no other thickness was tried."], "caution": "Some of these results are doubtful; see the notes after them.", "values": {"mean_surface_energy_J_per_m2": 0.88, "work_function_eV": [2.62, 3.29], "mean_tensile_surface_stress_averaged_over_directions_N_per_m": 0.6, "outer_atoms_move_out_from_slab_middle_A": [{"Ca": -0.11}, {"Ca": -0.1}]}, "structure": {"cell": {"a": 7.694, "c": 14.803}, "sites": [["Ca", "4c", 0, 0, 0], ["Ca", "16l", 0.1794, 0.6794, 0.139], ["Ge", "4a", 0, 0, 0.25], ["Ge", "8h", 0.3825, 0.8825, 0]], "relaxed_in": "r²SCAN", "starting_structure": "a measured one from the Crystallography Open Database", "slab": {"atoms": 32, "thickness_A": 13.7, "surface_cell": {"a": 7.69, "b": 9.19, "gamma": 114.8}}}, "ground_state": {"method": "r²SCAN", "program": "dft", "energy_above_hull_meV_per_atom": 1, "magnetic_order": "none"}, "notes_on_the_results": {"notes": ["Relaxing moves Ca atoms by up to 1.1 Å, so the values are of a face that has rearranged, and may no longer end as it was cut.", "Another cut of this face gives 0.86 J/m².", "The remaining notes are on the crystal's structure and ground state.", "The ground state's bands, in r²SCAN, touch or overlap only slightly, and that functional can close a real gap."]}, "run_times": {"this_property": ["The learned potential PET-OMat, first guess at the structure, which DFT may not use (16 atoms): 9 s on 4 vCPUs (AMD EPYC).", "The learned potential PET-OMat, screening and relaxations of candidate slabs, 3 runs (at most 112 atoms): from 62 s (1 face) to 4.0 min (14 faces) on 16 vCPUs, summing to 6.2 min.", "r²SCAN relaxation in a fixed cell, 5 runs (cell with vacuum): from 28 s (32 atoms, 25 k-points, 4 steps) to 3.8 min (48 atoms, 16 k-points, 5 steps) on 16 vCPUs (AMD EPYC), summing to 11 min.", "r²SCAN relaxation in a fixed cell (32 atoms, 25 k-points, cell with vacuum, 5 steps): 2.8 min on 4 vCPUs (Intel Xeon Platinum 8259CL).", "r²SCAN single point, 5 runs: from 1.7 min (32 atoms, 64 k-points, cell with vacuum) to 17 min (48 atoms, 30 k-points, cell with vacuum) on 4 vCPUs, summing to 34 min.", "r²SCAN single point, 5 runs: from 36 s (32 atoms, 64 k-points, cell with vacuum) to 2.6 min (32 atoms, 240 k-points) on 16 vCPUs (AMD EPYC), summing to 7.7 min.", "Together these used 9.0 vCPU-hours.", "These runs were for 6 cuts of its faces together."]}}